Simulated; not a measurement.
{"formula": "Cs5AlH8", "space_group": "I-4", "property": "relaxed structure and formation energy", "method": {"name": "r²SCAN+rVV10", "program": "dft"}, "notes": ["A learned potential took the relaxation's first steps, and DFT finished it. No distortion of lower symmetry was looked for, except any that an order of spins or orbitals brings, so the crystal may be unstable against one.", "The hull is built from a list of measured and predicted phases of these elements, in the same method. Most of those were relaxed by a learned potential and then loosely by DFT, which in a few left the potential's cell as it was.", "The formation energy leaves out zero-point energy, which matters with so much hydrogen.", "A label such as Cs1 counts that element's sites, in the structure's order.", "The formation energy is relative to bcc Cs, fcc Al and H₂ molecules.", "Our list of phases has no other structure of this formula, so none was compared.", "The gap in r²SCAN+rVV10 is typically 20 to 30% too narrow, by our tests."], "values": {"formation_energy_eV_per_atom": -0.225, "energy_above_hull_meV_per_atom": 107, "cohesive_energy_eV_per_atom": 2.1, "band_gap_eV": 2.8, "gap_is_direct": false, "least_direct_gap_eV": 2.83, "density_g_per_cm3": 2.93, "volume_Å3_per_atom": 28.32, "magnetic_order": "none", "dimensions_of_bonding": 3, "is_polar": false, "nearest_neighbours_Å": {"Al–H": 1.63, "Cs–H": 2.94}, "neighbours": {"Cs1": "4 H at 2.94 Å [CsH₄, with angles of 99 and 133°]", "Cs2": "6 H at 3.00 to 3.20 Å", "Al": "4 H at 1.63 Å [AlH₄ tetrahedron]", "H1": "1 Al at 1.63 Å and 2 Cs at 3.03 and 3.11 Å", "H2": "5 Cs at 2.94 to 3.20 Å"}, "shortest_distances_of_other_pairs_Å": {"Cs–Cs": 3.9}, "lowest_mixture_of_other_formulas": [{"formula": "Cs2AlH5", "space_group": "Pmn2_1", "share_of_atoms": 0.571, "formation_energy_eV_per_atom": -0.355, "structure_is_by_analogy": true}, {"formula": "CsH", "space_group": "Pm-3m", "share_of_atoms": 0.429, "formation_energy_eV_per_atom": -0.3, "structure_is_from": "the Materials Project"}], "energy_above_that_mixture_meV_per_atom": 107}, "structure": {"cell": {"a": 8.702, "c": 10.471}, "sites": [["Cs", "2a", 0, 0, 0], ["Cs", "8g", 0.1252, 0.2852, 0.5979], ["Al", "2c", 0, 0.5, 0.25], ["H", "8g", 0.016, 0.6537, 0.3381], ["H", "8g", 0.1177, 0.2867, 0.8871]], "relaxed_in": "r²SCAN+rVV10", "before_relaxation": {"source": "a calculated one from the Alexandria database", "space_group": "I-4", "cell": {"a": 8.796, "c": 10.492}, "sites": [["Cs", "2a", 0, 0, 0], ["Cs", "8g", 0.1248, 0.2856, 0.5988], ["Al", "2c", 0, 0.5, 0.25], ["H", "8g", 0.0151, 0.653, 0.3383], ["H", "8g", 0.1133, 0.2865, 0.8873]]}}, "notes_on_the_results": {"notes": ["The CsH in the mixture lies 7 meV per atom below a measured form, which is in space group Fm-3m (COD 9008622).", "No moments survive from a start with parallel spins.", "The band gap is indirect, from a point near k = (0.08, 0.32, 0) to the zone-boundary point k = (0.5, 0.5, 0). The least direct gap lies at the zone-boundary point k = (0.5, 0.5, 0). Here k is in the reciprocal axes of the conventional cell."], "on_the_method": {"known_error": "On compounds with a large volume per atom in our tests, it missed measured formation enthalpies by 0.06 eV per atom and volumes by 1.7% on average. Its competing phases and elements may have used any of our builds. Put on one zero, their energies agreed within 0.13 meV per atom in nine of ten, but about one magnetic run in fifty ended in another state."}}, "run_times": {"relaxation_and_ground_state": ["The learned potential PET-MAD, first guess at the structure, which DFT may not use (14 atoms): 15 s on 4 vCPUs (AMD EPYC).", "r²SCAN+rVV10 single point, 2 runs (14 atoms): 16 s (3×3×3 k-mesh, spin-polarised) and 17 s (108 k-points) on 4 vCPUs (Intel Xeon).", "r²SCAN+rVV10 relaxation (14 atoms, 3×3×3 k-mesh, 6 steps): 9 s on 16 vCPUs (Intel Xeon).", "r²SCAN+rVV10 single point with band energies, 2 runs (14 atoms, 3×3×3 k-mesh): 7 s (bands at 46 k-points) and 10 s (bands at 30 k-points) on 16 vCPUs (Intel Xeon).", "r²SCAN+rVV10 single point with band energies (14 atoms, 3×3×3 k-mesh, bands at 15 k-points): 15 s on 4 vCPUs (Intel Xeon).", "Together these used 11 vCPU-minutes."]}}